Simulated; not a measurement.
{"material": "amorphous SiO₂/largely crystalline HfO₂ with an oxide layer of 75% Gd and 25% Th", "family": "dipole layers between amorphous silica and largely crystalline hafnia", "design": {"dopant": "Gd", "codopant": "Th", "share": 25}, "added_cations_1e14_per_cm2": {"Gd": 5.44, "Th": 1.81}, "method": "Learned potentials made this structure. NEP89 quenched the two films, and PET-MAD relaxed them, and then, with every mass set to 25 u, melted the middle of the stack at 5000 K, held it at 3200 K for 4.5 ps, cooled it to 1400 K in 9 ps and then to 100 K, and relaxed it. r²SCAN in VASP at 420 eV (PAW, Γ point, dipole correction) then relaxed it for up to 12 steps, towards 0.12 eV/Å. Atoms tagged 0 stayed where the potentials put them, and those tagged 2 moved as one body. A threshold shift is the vacuum step of a blank, which is the same stack with a layer of HfO₂, less this stack's. The learned potential is poor for open 4f shells, so it melted Y in place of Gd, and only the DFT relaxation tells the two apart. There Gd is trivalent, with its 4f electrons held in the core, so their levels are left out of the gap. Our DFT code has no PAW file of Eu, Gd or Yb with 4f in the core, so VASP calculated these cells. The undoped ones are our DFT code's.", "check_against_measurements": "This method missed its check: for six elements, differences between mean shifts were 0.32 V off, where 0.25 was allowed and predicting no change gives 0.44. That supports a large change's direction, and not its size. The other quantities are unchecked. Measured with Gd alone, in other stacks: about −0.35 V from a cap of unknown dose, though +0.11 V without the gate's silicon overlayer (Caraveo-Frescas et al., Applied Physics Letters, 2012). No measured shift was compared for Th.", "limits": "There is no silicon channel, gate metal or fixed charge, and the layer was put at the interface by hand. The potentials have no explicit long-range electrostatics. PET-MAD's energies favour large dipoles more than r²SCAN's do, so it probably exaggerates differences between layers. The slab's free faces can set its gap. The melt's height is fixed by an assumed volume for each oxide, which the added thickness mostly repeats.", "note": "This is one small glass. Its step scatters from glass to glass by 0.6 to 1.2 V, depending on the layer, so only the mean of many is a prediction. A state's shares are of its weight inside VASP's PAW spheres, and another division would give other shares.", "zero_of_the_shifts": "The blank only adds HfO₂ to HfO₂, which should shift nothing, yet its vacuum step lies 0.26 ± 0.05 V from that of the stack with no layer, for an unknown cause. So the zero of these shifts is unsure by about that much, and those from the blank were mostly more negative than the measured ones.", "threshold_shift_of_all_cells_V": {"mean": -0.355, "standard_error": 0.073, "cells": 128, "mean_from_the_stack_with_no_layer": -0.09}, "r2SCAN": {"vacuum_step_hafnia_less_silica_eV": -1.655, "slab_gap_eV": 4.059, "highest_filled_state_shares": {"Si": 0.0, "O": 0.93, "Hf": 0.02, "Gd": 0.01, "Th": 0.03}, "lowest_empty_state_shares": {"Si": 0.0, "O": 0.14, "Hf": 0.86, "Gd": 0.0, "Th": 0.0}, "threshold_shift_V": -0.129, "largest_force_left_eV_per_angstrom": 0.257, "dopants": {"Gd": {"effective_coordination_number": 5.56, "oxygen_bond_angstrom": 2.321, "share_of_its_oxygens_on_Si": 0.68, "share_of_its_oxygens_on_Hf": 0.46}, "Th": {"effective_coordination_number": 5.26, "oxygen_bond_angstrom": 2.309, "share_of_its_oxygens_on_Si": 0.83, "share_of_its_oxygens_on_Hf": 0.17}}, "Si_O_Si_bridges": 37, "oxygens_on_one_Si": 22, "O_O_bonds": 0}, "structure_from_the_learned_potentials": {"cell_angstrom": [10.5, 10.5, 30.0], "elements": "Si Si Si O O Si O Si O O O O O Si O Si O Si O O O Si O O Si O O O O O Si Si Si O Si Si O Si O O O O Si O Si O O O O O Si Si O O O Si Si O O O Si O O Si O O O O O O O O O O Hf O Hf Hf Hf O O Hf O O O O O O Hf Hf O Hf Hf O O Hf Hf O O Hf Hf Hf O O O Hf O Hf O Hf Hf O O O O O Hf O O Hf O O O O O O O O O O Hf O O O O O Hf O O Hf O O O Hf O O O Gd Gd O Th Gd O O O O O Gd O O O Gd O Th Gd", "tags": "011111111000010101011101111100100011001111100111110000000001000010010111211122221121122112212122121221212111221211121122111121211211222121222221111111111111111111111", "positions_angstrom": [[6.223, 4.49, 6.796], [6.488, 4.615, 9.779], [8.366, 2.609, 10.851], [5.567, 1.776, 12.659], [1.919, 4.899, 12.816], [0.907, 5.203, 14.04], [1.133, 4.839, 9.545], [3.442, 7.265, 17.606], [1.747, 4.679, 15.364], [4.187, 0.811, 6.145], [7.568, 8.087, 6.247], [6.368, 3.982, 8.324], [7.666, 4.291, 6.048], [5.072, 8.002, 12.701], [9.73, 7.758, 7.728], [5.459, 0.384, 11.839], [4.166, 2.169, 8.339], [10.056, 0.97, 16.889], [9.373, 4.705, 7.982], [8.517, 2.149, 12.344], [0.71, 1.445, 13.34], [1.271, 10.455, 13.048], [4.89, 8.663, 6.6], [0.116, 7.459, 16.394], [10.472, 7.76, 12.887], [5.171, 5.691, 9.885], [7.502, 5.896, 10.081], [6.828, 10.391, 11.088], [3.679, 10.112, 8.439], [10.27, 10.38, 7.456], [7.451, 0.127, 9.589], [9.988, 9.17, 8.469], [6.169, 7.696, 7.056], [6.127, 0.39, 8.621], [6.267, 6.98, 10.005], [4.812, 3.25, 12.635], [9.416, 6.224, 5.698], [9.2, 7.764, 6.193], [9.575, 3.539, 10.328], [3.843, 3.196, 13.955], [5.907, 7.53, 14.016], [0.879, 6.883, 13.97], [1.651, 8.68, 10.534], [8.571, 9.499, 9.146], [10.389, 3.931, 8.995], [6.026, 7.725, 11.383], [8.292, 1.492, 9.68], [6.935, 3.467, 10.794], [2.912, 7.752, 10.24], [8.976, 7.265, 12.878], [9.216, 4.729, 6.352], [3.746, 9.859, 6.819], [6.428, 7.874, 8.679], [5.076, 3.48, 6.19], [2.205, 9.547, 6.278], [0.645, 10.102, 6.122], [0.906, 2.618, 6.453], [0.977, 9.071, 9.09], [0.717, 1.18, 5.65], [3.993, 3.639, 11.301], [3.995, 2.358, 6.719], [5.842, 6.102, 6.758], [2.51, 2.918, 6.327], [4.596, 0.791, 9.102], [4.386, 0.748, 10.672], [0.59, 2.769, 8.073], [10.373, 3.712, 5.776], [1.744, 10.009, 11.54], [10.183, 8.895, 5.427], [3.782, 7.024, 12.719], [0.384, 2.324, 16.39], [5.645, 4.636, 13.013], [9.769, 4.528, 22.751], [6.12, 2.583, 17.03], [8.996, 6.874, 17.088], [9.684, 6.491, 19.004], [1.02, 0.393, 23.044], [6.269, 8.301, 24.14], [2.765, 3.055, 24.143], [6.269, 9.775, 22.751], [5.314, 5.373, 16.031], [8.728, 4.658, 19.351], [6.269, 1.803, 22.558], [2.464, 3.821, 19.813], [4.558, 0.684, 21.044], [4.517, 1.758, 24.516], [1.019, 1.763, 24.516], [6.338, 0.462, 18.849], [6.272, 1.713, 20.422], [9.769, 3.057, 24.143], [2.77, 9.778, 22.757], [10.243, 7.506, 20.573], [6.266, 3.053, 24.142], [1.043, 0.826, 20.664], [1.019, 7.011, 24.516], [9.772, 8.306, 24.145], [4.754, 1.282, 17.559], [2.769, 1.805, 22.557], [2.498, 8.583, 17.773], [4.519, 0.391, 23.042], [4.517, 5.64, 23.036], [7.956, 9.762, 19.002], [6.272, 7.051, 22.554], [4.534, 5.848, 20.864], [8.015, 1.758, 24.514], [9.693, 1.805, 20.326], [7.672, 6.485, 15.659], [3.06, 1.914, 20.386], [8.02, 7.008, 24.51], [1.018, 5.644, 23.04], [6.279, 6.653, 20.125], [1.015, 4.205, 24.569], [8.891, 4.728, 17.316], [0.812, 5.736, 20.988], [3.517, 7.311, 15.956], [4.518, 4.199, 24.564], [2.634, 5.785, 20.236], [1.629, 8.033, 20.16], [9.775, 1.807, 22.559], [2.77, 8.304, 24.143], [8.095, 0.511, 20.849], [7.914, 2.996, 20.227], [2.933, 0.635, 18.866], [7.224, 8.358, 20.128], [8.017, 4.201, 24.565], [7.614, 3.797, 14.888], [9.771, 9.778, 22.756], [8.0, 5.811, 20.929], [6.868, 5.41, 18.643], [6.268, 4.525, 22.751], [1.428, 9.761, 19.018], [7.812, 8.542, 17.404], [4.52, 7.006, 24.509], [2.768, 7.055, 22.556], [9.78, 7.057, 22.557], [4.782, 2.595, 19.457], [8.018, 5.64, 23.038], [0.702, 10.289, 17.102], [2.766, 4.527, 22.754], [8.019, 0.39, 23.043], [4.521, 9.448, 24.568], [8.018, 9.45, 24.568], [1.021, 9.453, 24.573], [6.828, 4.338, 16.653], [9.365, 1.015, 18.415], [2.4, 10.345, 14.242], [2.624, 5.962, 18.212], [1.638, 8.682, 15.633], [5.876, 8.156, 16.196], [4.979, 10.154, 16.484], [2.774, 5.521, 10.832], [2.35, 2.035, 14.897], [8.986, 0.721, 15.75], [10.374, 3.407, 19.34], [9.934, 9.237, 19.547], [4.913, 9.632, 12.716], [3.151, 2.454, 16.875], [3.924, 5.48, 14.458], [4.905, 7.408, 18.292], [0.631, 7.678, 11.401], [9.932, 4.593, 13.91], [9.237, 2.371, 14.298], [0.203, 9.265, 13.518], [7.644, 5.644, 13.594], [1.579, 3.834, 17.595]]}, "structure_after_r2SCAN": {"cell_angstrom": [10.5, 10.5, 30.0], "elements": "Si Si Si O O Si O Si O O O O O Si O Si O Si O O O Si O O Si O O O O O Si Si Si O Si Si O Si O O O O Si O Si O O O O O Si Si O O O Si Si O O O Si O O Si O O O O O O O O O O Hf O Hf Hf Hf O O Hf O O O O O O Hf Hf O Hf Hf O O Hf Hf O O Hf Hf Hf O O O Hf O Hf O Hf Hf O O O O O Hf O O Hf O O O O O O O O O O Hf O O O O O Hf O O Hf O O O Hf O O O Gd Gd O Th Gd O O O O O Gd O O O Gd O Th Gd", "tags": "011111111000010101011101111100100011001111100111110000000001000010010111211122221121122112212122121221212111221211121122111121211211222121222221111111111111111111111", "positions_angstrom": [[6.223, 4.49, 6.796], [6.494, 4.597, 9.783], [8.381, 2.584, 10.831], [5.62, 1.722, 12.63], [1.96, 4.801, 12.769], [0.966, 5.067, 14.013], [1.132, 4.839, 9.53], [3.569, 7.097, 17.641], [1.799, 4.524, 15.336], [4.187, 0.811, 6.145], [7.568, 8.087, 6.247], [6.368, 3.982, 8.324], [7.666, 4.291, 6.048], [5.134, 7.94, 12.701], [9.73, 7.758, 7.728], [5.496, 0.321, 11.832], [4.166, 2.169, 8.339], [10.163, 0.757, 16.904], [9.373, 4.705, 7.982], [8.546, 2.106, 12.316], [0.744, 1.325, 13.34], [1.309, 10.341, 13.033], [4.89, 8.663, 6.6], [0.238, 7.242, 16.412], [10.543, 7.638, 12.862], [5.188, 5.684, 9.887], [7.524, 5.873, 10.059], [6.862, 10.352, 11.072], [3.679, 10.112, 8.439], [10.27, 10.38, 7.456], [7.454, 0.12, 9.572], [9.988, 9.17, 8.469], [6.169, 7.696, 7.056], [6.127, 0.39, 8.621], [6.294, 6.964, 9.993], [4.857, 3.187, 12.587], [9.416, 6.224, 5.698], [9.2, 7.764, 6.193], [9.581, 3.532, 10.327], [3.882, 3.116, 13.903], [5.977, 7.412, 13.996], [0.935, 6.753, 13.957], [1.694, 8.63, 10.499], [8.571, 9.499, 9.146], [10.389, 3.931, 8.995], [6.073, 7.696, 11.376], [8.296, 1.487, 9.65], [6.954, 3.446, 10.792], [2.966, 7.726, 10.182], [9.048, 7.133, 12.828], [9.216, 4.729, 6.352], [3.746, 9.859, 6.819], [6.428, 7.874, 8.679], [5.076, 3.48, 6.19], [2.205, 9.547, 6.278], [0.645, 10.102, 6.122], [0.906, 2.618, 6.453], [0.977, 9.071, 9.09], [0.717, 1.18, 5.65], [4.065, 3.592, 11.245], [3.995, 2.358, 6.719], [5.842, 6.102, 6.758], [2.51, 2.918, 6.327], [4.596, 0.791, 9.102], [4.406, 0.682, 10.677], [0.59, 2.769, 8.073], [10.373, 3.712, 5.776], [1.778, 9.938, 11.519], [10.183, 8.895, 5.427], [3.825, 6.985, 12.706], [0.473, 2.125, 16.439], [5.7, 4.558, 12.995], [9.872, 4.3, 22.724], [6.221, 2.42, 17.035], [9.107, 6.668, 17.079], [9.788, 6.237, 18.98], [1.123, 0.164, 23.017], [6.372, 8.073, 24.114], [2.868, 2.826, 24.116], [6.372, 9.547, 22.725], [5.409, 5.249, 16.024], [8.808, 4.423, 19.322], [6.371, 1.574, 22.532], [2.59, 3.63, 19.82], [4.657, 0.462, 21.027], [4.62, 1.53, 24.489], [1.122, 1.535, 24.489], [6.454, 0.24, 18.823], [6.379, 1.469, 20.402], [9.872, 2.828, 24.117], [2.873, 9.55, 22.731], [10.32, 7.262, 20.544], [6.369, 2.825, 24.116], [1.136, 0.598, 20.67], [1.122, 6.783, 24.49], [9.875, 8.077, 24.118], [4.858, 1.117, 17.553], [2.872, 1.577, 22.531], [2.631, 8.417, 17.813], [4.622, 0.163, 23.016], [4.619, 5.411, 23.01], [8.077, 9.543, 19.004], [6.375, 6.823, 22.527], [4.645, 5.634, 20.865], [8.118, 1.53, 24.488], [9.786, 1.59, 20.322], [7.784, 6.311, 15.648], [3.17, 1.708, 20.372], [8.123, 6.78, 24.483], [1.121, 5.416, 23.014], [6.38, 6.432, 20.108], [1.118, 3.977, 24.543], [8.963, 4.518, 17.301], [0.916, 5.522, 20.978], [3.631, 7.166, 15.992], [4.62, 3.971, 24.538], [2.746, 5.597, 20.252], [1.708, 7.806, 20.155], [9.878, 1.579, 22.533], [2.872, 8.075, 24.116], [8.195, 0.279, 20.845], [8.006, 2.755, 20.2], [3.012, 0.462, 18.856], [7.39, 8.1, 20.102], [8.12, 3.972, 24.539], [7.655, 3.661, 14.87], [9.874, 9.549, 22.73], [8.107, 5.571, 20.908], [6.954, 5.186, 18.643], [6.371, 4.297, 22.724], [1.533, 9.546, 19.036], [7.961, 8.344, 17.413], [4.623, 6.778, 24.483], [2.87, 6.826, 22.53], [9.882, 6.829, 22.53], [4.894, 2.375, 19.471], [8.12, 5.412, 23.012], [0.816, 10.088, 17.129], [2.869, 4.299, 22.728], [8.121, 0.161, 23.016], [4.624, 9.22, 24.541], [8.12, 9.221, 24.542], [1.124, 9.225, 24.546], [6.895, 4.186, 16.638], [9.469, 0.791, 18.433], [2.457, 10.214, 14.207], [2.749, 5.798, 18.242], [1.755, 8.526, 15.635], [6.008, 8.016, 16.19], [5.026, 10.012, 16.458], [2.808, 5.496, 10.798], [2.436, 1.9, 14.889], [9.103, 0.483, 15.759], [10.463, 3.191, 19.368], [10.044, 9.002, 19.542], [4.98, 9.572, 12.738], [3.271, 2.301, 16.884], [3.985, 5.393, 14.434], [5.03, 7.224, 18.342], [0.733, 7.575, 11.386], [9.989, 4.449, 13.901], [9.258, 2.185, 14.31], [0.252, 9.141, 13.495], [7.718, 5.504, 13.569], [1.677, 3.668, 17.618]]}, "run_times": ["melt and quench of 2 cells with the learned potential PET-MAD, 64 runs (165 atoms): 2,091 to 6,829 s each on 4 vCPUs (AMD EPYC, Intel Xeon).", "r²SCAN relaxation in VASP, 128 runs (165 atoms): 1,042 to 4,880 s each on 16 vCPUs (AMD EPYC, Intel Xeon).", "HSE06 single point in VASP, 4 runs (165 atoms): 1,781 to 2,546 s each on 16 vCPUs (AMD EPYC)."]}